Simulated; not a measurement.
{"film": "Ni2Al3", "face": "Ni₂Al₃(10-11)", "precursor": "Ni(CO)4", "co_reactants": ["Al(CH3CH(CH2)CH3)3"], "abbreviations": {"CH3CH(CH2)CH3": "isobutyl, C4H9"}, "about": "A calculated cycle of thermal atomic layer deposition (ALD), in growth on one face of the film itself, so it says nothing of nucleation on another material. Its values are calculated, and use a measurement only where they say so. The precursor and the process may never have been tried, and volatility wasn't calculated. * marks an adsorbed species, (g) a gas and (s) a solid. Formulas show which atoms are joined, and no multiple bonds.", "caveat": "In rev-vdW-DF2's tests of this slab with Cl, CO and an adatom, a finer k-mesh than the energies' moved an energy of adsorption by up to 0.01 eV (0.9%), a wider cell (where the site was the same) by 0.01 eV (0.9%), and more held layers by 0.04 eV (2.9%), where the percentages are of those energies' mean size.", "series": ["Thermal ALD on Ni₂Al₃(10-11) with Al(CH3CH(CH2)CH3)3, in which the metal's precursor changes", "Thermal ALD on Ni₂Al₃(10-11) from Ni(CO)4, in which the co-reactant changes", "Thermal ALD from Ni(CO)4 and Al(CH3CH(CH2)CH3)3, in which the film or its face changes"], "conditions": "Ni(CO)4 at 10 Pa for 2 s, then Al(CH3CH(CH2)CH3)3 at 100 Pa for 10 s, each followed by 5 s in vacuum.", "method": {"slab": "The slab was cut from the crystal at rev-vdW-DF2's lattice (a = 4.023, c = 4.895 Å), and is 8.5 Å thick, with its lowest 56% of atoms held and Al outermost. In rev-vdW-DF2 it had the lowest surface energy of 27 endings of 9 low-index faces that aren't polar, each in its smallest cell, at chemical potentials midway between those of the film's equilibria with its two neighbouring solids.", "dft": "Plane-wave PAW DFT in our DFT code. Each adsorbed fragment and each step was calculated alone on a slab about 11 to 14 Å wide. Learned potentials proposed poses and paths, and rev-vdW-DF2 gave the structures and the adsorbates' harmonic vibrations. r²SCAN+rVV10, optB88-vdW and RPBE are single points on those. optB88-vdW is close kin to rev-vdW-DF2, so their agreement shows little. RPBE has no dispersion, and can leave a molecule unbound on those structures, which acts as a false barrier to its landing, so its kinetics means little for bulky precursors.", "network": "The steps were listed by rule: the loss of each ligand, the scissions of small fragments, chosen transfers of H and of ligands, and the ways to volatile products. A step outside that list may be faster. A metal complex or silane that any of our cycles doses is taken only in the pose in which it lands, even where a step makes it on the face. Some have a form that is lower by 0.2 to about 2 eV, so such a step can be far too slow. A larger ligand breaks down only by the one or two routes that a rough search with the learned potential PET-MAD found easiest, and takes H in one order. That choice matters: for one Ru precursor, adding other cycles' carbon fragments cut the growth 7 to 600 times, and the precursor's own deposition thousands of times. The co-reactant by itself runs on all this cycle's steps, which depend on the precursor's ligands, so its own deposit, and whether growth counts as self-limited, can differ greatly between cycles on one face.", "rates": "Harmonic transition-state theory, on the adsorbates' own modes less a saddle's lowest, with those under 50 cm⁻¹ raised to that, and ideal gases with their full entropy. There's no tunnelling, and equivalent paths count once. Diffusion and a molecule's landing in its adsorbed state are assumed to have no barrier. An atom joins or leaves a solid, with no barrier, as a bare adatom. On a flat face a lone one usually lies well above the solid, so the last ligand may leave more easily at a real step or island. A metal atom can also do so with one of the face's O, as at a kink, and in a further run with one halogen. Either can give etching, which may or may not be real. Where DFT's layers of a compound film's own elements, or of Al or Zn, gather into islands, atoms also pass straight between those and the solids, which can speed etching as well as growth, though a step's values are a lone adatom's. Other atoms first have to leave theirs.", "simulation": "Our own mean-field rate equations, with 15 sites a nm² and nothing fitted to measurements, ran from the clean face for up to 100 cycles. Residues can go on building up for thousands, so even a growth that isn't marked as still changing may later fall, or stop. By-products never return, one with a metal, Si or B but no C or H leaves no faster than its vapour pressure in that functional allows (where it isn't also a reactant, and the calculated solids and 100 Pa of O2 can make it up; RPBE's is often many powers of ten above the others', and can give false etching), and the face keeps its structure. In a cycle, residues stay on top and block the face, and a solid that their chemical potentials favour is only noted. The precursor was also run by itself, on the steps that all its cycles on this face share, and once more with its metal's carbides, nitrides, oxides and phosphides free to grow and one atomic layer of the film within reach. Any carbon of its own can also become graphite, with no barrier, in a third such run, and in no other. In those three its own O, and its N except on a nitride, are crowded as its other fragments are. No other solid has a surface of its own, so the model can miss the growth of an oxide that ends a real window. The cycles ended sooner only where they repeated exactly, or were very slow to integrate. Any others are marked as still changing if their deposit varied by over 5% plus 0.005 atoms a nm² in the last 30, unless they swing. A swing's mean can depend on the time steps. The metal and each calculated compound of the film's two elements can grow, with no barrier to nucleation or to mixing, though a bare metal atom reaches a compound only through its pure solid, and one atomic layer of the earlier film can react in each cycle, or in the whole of a reactant's run by itself. Many windows rest on that depth. Bare foreign adatoms that are under 1e-20 a site name no solid, unless the face also holds islands of them, or bare carbon chains.", "crowding": "A fragment's binding weakens as in DFT's layers of it, or of one with the same two or more atoms other than H, and steeply beyond the densest, which a small cell can make too sharp for a large ligand. Any other, and NH3, is raised by the layer's spreading pressure times its van der Waals footprint, and if it's volatile by at most its binding. Any attraction in DFT's layers is left out, unless single atoms gather into islands. A gas with a calculated vapour pressure counts as volatile above 1e-4 Pa, a sharp switch that can itself start or stop the growth. Only this cycle's own layers lend their curves, so another cycle on this face may crowd the same fragment differently. A molecule that may lie on top of the layer takes almost no room, so one that evaporates slowly can pile up past a layer. A metal complex's saddle is raised as its reactants are, and any other by the mean of its two sides. There are no hydrogen bonds between unlike species, so NH3 and H2O are hindered too much. In 5678 of our rev-vdW-DF2 calculations of a fragment or a saddle in a layer of another, made after this rule was chosen, the mean rise was 0.52 eV, and 0.80 eV by this rule, whose mean error was 0.50 eV (77% of the rises' mean size). 40% of those layers were of O, CO, Cl or F, and 75% on pure metals. A full layer can jam, since a step's products need their whole size in it, which can give a false lack of growth. Growth can be very sensitive to those sizes: making one residue 7% smaller cut one cycle's a hundredfold, and giving fragments that differ only in H their own sizes, in place of one, moved some onsets by over 200 K, in several functionals alike. The model also assumes that H crowds only H, that bare metal atoms crowd only each other, that a co-reactant's own O, N, halogen, Si, B, Al or Zn species crowd only each other (but for O beside a halide or oxide precursor), and that all the rest crowd each other. In DFT's layers those groups do crowd each other. The assumption stands in for a real layer's defects and for reactions on top of it, so the groups' amounts can add up to more than a real face holds. One further run has a single group. Where a layer was calculated in two cells, and its lone fragment binds more strongly in the wider one than in the narrower, that gain is left out, as is any smaller repulsion."}, "checks_against_measurements": ["This model missed our pass mark against published processes (70% of each outcome right, and temperatures within 50 K, better than guessing their median and 75% in order). So did an earlier version, whose cases guided its changes. It ran at its own doses, on flat faces, and is fitted to no case, but wasn't built blind to any. Growth counted, self-limited or not, at any temperature that the paper tried, unless one foreign solid stayed favoured. The figures are rev-vdW-DF2's. Its new cases are too few for a pass. Of 6 processes that grew the metal, it grew it in 3, but all of those are just old cases with one more dose. In 6 that grew an oxide or a nitride, it grew no metal, but nothing else either. For 7 precursors, its temperatures of decomposition were a mean 219 K from the published ones (42% of the absolute temperature; +162 K with its sign), or 120 K (23%; +40 K) if their carbon can become graphite, against 85 K for guessing their median. Many of the published ones are only upper bounds, and one is disputed. On the old cases, which are no test of the changes, it grew the metal in 19 of the 24 that did (RPBE in 4, and rev-vdW-DF2 in 2 if every adsorbate crowds every other), and wrongly in 3 of the 11 that didn't. It was off by 78 K (16%; +58 K) in 18 lowest reported temperatures of growth, against 47 K for guessing, and by 267 K (50%; +255 K) in 8 of decomposition, or 126 K (24%; +37 K) with graphite, against 86 K. Temperatures outside 50 to 650 °C count as those ends, and without graphite 9 of the 15 precursors didn't decompose below 650 °C. Most of the processes that grew the metal burn the ligands of Ru, Rh or Ir, and none confirms the model's growth from a chloride, or of a silicide or an aluminide.", "The model also missed our pass mark on published processes for Co, Cu, Ni, Pt, W and four nitrides, with no silicide or aluminide among them. They were listed beforehand, but the model was then changed after runs on closely related cycles, and a few weren't calculated. In rev-vdW-DF2 it grew the metal in 13 of 15 that did (7 if every adsorbate crowds every other, and 4 in RPBE), though two of those were only a Cu precursor's own decomposition. The count stayed at 13 until more of nitrogen's steps were added, which made it 14, but that came after these results had been seen, so the gain is no test. It grew the metal in just 2 of 12 more that had been set aside as poorer tests. It grew a conducting nitride in 2 of 10 that did, and only from 450 °C. Of 28 that gave an oxide, another nitride or nothing, it wrongly grew the conductor in 11 (4 with that crowding), and nothing in 14. With O₂ or O₃ as the only co-reactant, all 12 processes of Co, Cu, Ni and W really gave oxides, but it gave the metal in 7. It was off by a mean 122 K (23% of the absolute temperature; +89 K with its sign) in 11 lowest reported temperatures of growth, most of all on the nitrides, against 79 K for guessing their median. In 11 temperatures of decomposition, many only bounds and none on Cu or Ni, it was off by 264 K (51%; +264 K), or 135 K (26%; +84 K) with graphite, against 66 K. Those figures count as 650 °C the 2 that didn't grow below that, and the 7 that didn't decompose (1 with graphite).", "Against the tabulated enthalpies of 26 whole reactions of 12 precursors (halides, carbonyls and RuO₄), for each molecule of precursor, the mean absolute error was 1.57 eV (47% of the mean size) in rev-vdW-DF2, 1.59 (47%) in r²SCAN+rVV10, 1.94 (57%) in optB88-vdW and 1.76 (52%) in RPBE. Every one was too far uphill in every method, so the methods' spread doesn't show this error. VASP repeated three of them in all but RPBE, and was a further 0.05 to 0.36 eV uphill (2% to 13% of the error). In rev-vdW-DF2, 93 differences between them of over 0.3 eV (5.1 on average) were 15% off, and 95% had the right sign. So rev-vdW-DF2 missed our pass mark (0.5 eV and 15%). For 3 that burn two precursors' ligands, the mean absolute error was 5.53 eV (8.9% of the mean size) in rev-vdW-DF2, 4.46 (7.1%) in r²SCAN+rVV10, 5.67 (9.1%) in optB88-vdW and 4.88 (7.8%) in RPBE. So rev-vdW-DF2 missed our pass mark (the same).", "Against 15 barriers of small molecules on Ru, Rh, Ir and NiAl, derived from measurements (three are those of functionals that match molecular beams, one of them RPBE), the mean absolute error was 0.41 eV (46% of the mean size) in rev-vdW-DF2, 0.50 (55%) in r²SCAN+rVV10, 0.35 (39%) in optB88-vdW and 0.16 (18%) in RPBE. On average rev-vdW-DF2 put the 7 from the gas 0.56 eV (77%) too low, the 5 splittings on the surface 0.29 eV (31%) too low and the 3 recombinations 0.28 eV (22%) too high. In rev-vdW-DF2, 29 differences between them of over 0.2 eV (0.87 on average) were 58% off, and 86% had the right sign. So rev-vdW-DF2 missed our pass mark (0.2 eV and 25%, with differences under 50% off and 85% right in sign). RPBE met it. Trends between faces are barely tested. No measured case had a halogen, a precursor or a large ligand, or was on Mo or a silicide.", "Against 9 binding energies of H, O and small molecules on Ru, Rh and Ir, derived from measurements, the mean absolute error was 0.33 eV (29% of the mean size) in rev-vdW-DF2, 0.49 (43%) in r²SCAN+rVV10, 0.33 (29%) in optB88-vdW and 0.29 (25%) in RPBE. In rev-vdW-DF2, all of them were too strong. RPBE's error is mostly that of NH₃ and two alkanes, which it binds too weakly or not at all. In rev-vdW-DF2, 7 differences between them of over 0.2 eV (0.61 on average) were 25% off, and 100% had the right sign. So rev-vdW-DF2 missed our pass mark (0.2 eV and 25%, with differences under 50% off and 85% right in sign). Trends between faces are barely tested. No measured case had a halogen, a precursor or a large ligand, or was on Mo or a compound."], "this_network": {"fragments": 55, "steps": {"with a saddle": 76, "with no saddle on their lowest proposed path": 1}, "layers": 13}, "how_steps_are_given": "Each functional's list is the reaction energy and the barrier (electronic, in eV), and log10 of the rate constant per second at 200, 300 and 400 °C. All are for the bare face, and count from reactants that lie apart, so crowding changes them. A rate is the constant times each reactant's coverage, and a landing's is for one site at its dose's pressure. The bonds and the prefactor are rev-vdW-DF2's, and the prefactor goes with the electronic barrier at 300 °C. The lists of fastest steps rank only scissions, chosen transfers and desorption, and not additions or most other reverse steps, which may be faster.", "cycle": {"simulation": "rev-vdW-DF2's at 75 °C", "outcome": "unlimited growth, off the film's composition, with solid C favoured; the co-reactant by itself, from the clean face, goes on depositing its own metal", "its last cycle's balance for each Ni atom, to two figures, without traces but with side reactions, which an endless supply of gas can make huge": "5.6 Al(CH3CH(CH2)CH3)3(g) + Ni(CO)4(g) → 0.99 NiAl3(s) + 2.6 Al(s) + 17 CH3C(CH2)CH3(g) + 4 CO(g) + 8.4 H2(g)", "route": "One closed route along that cycle's net flows, for one unit of NiAl3. Others run beside it, so its net reaction needn't be the balance.", "net": {"reaction": "3 Al(CH3CH(CH2)CH3)3(g) + Ni(CO)4(g) → NiAl3(s) + 9 CH3C(CH2)CH3(g) + 4 CO(g) + 9/2 H2(g)", "electronic energy, and free energy at 200, 300 and 400 °C with each gas at 1 bar, in eV": {"rev-vdW-DF2": [7.41, -3.35, -5.28, -7.21], "r²SCAN+rVV10": [8.35, -2.41, -4.34, -6.27], "optB88-vdW": [7.71, -3.04, -4.97, -6.9], "RPBE": [5.2, -5.56, -7.49, -9.42]}, "agreement": "The functionals agree on the sign at 300 °C, where they differ by up to 3.15 eV, or 57% of its mean size.", "by_other_methods": {"about": "Enthalpy at 298 K, partly from measurement. The gases and the solid's free atoms are in each method, in Gaussians, with rev-vdW-DF2's vibrations. The atoms condense by their elements' measured enthalpies of sublimation (CRC Handbook, 2000), and a compound forms from its elements in rev-vdW-DF2. It has no spin–orbit coupling, whose lowering of a heavy atom would put deposition further downhill. No rate or simulation uses it. Against the tabulated enthalpies of 12 reductions of gaseous halides and oxides by H₂, the mean absolute error was 0.46 eV (20% of the mean size) in ωB97M-V, 0.55 (23%) in ωB97M(2) and 0.35 (15%) in CCSD(T). So ωB97M-V missed our pass mark (0.5 eV and 15%). On the 26 reactions by which the slabs' methods were checked, the mean absolute error was 0.72 eV (21% of the mean size) in ωB97M-V, 0.85 (25%) in ωB97M(2) and 0.32 (9.4%) in CCSD(T). On the 3 that burn ligands, the mean absolute error was 1.68 eV (2.7% of the mean size) in ωB97M-V, 1.68 (2.7%) in ωB97M(2) and 0.32 (2.1%) in CCSD(T) (on the 1 that gave a value). No scored case had Rh or Ir. The double hybrid ωB97M(2) can break down on Ni and Co complexes: it gives 4.0 eV for Ni(CO)4 → Ni + 4 CO, over twice CCSD(T)'s 1.9. No scored case had Co.", "enthalpy_at_25_°C_eV": {"CCSD(T)": 5.86, "ωB97M-V": 5.38, "ωB97M(2)": 8.52}}}, "doses": [{"dose": "Ni(CO)4", "sum": "Ni(CO)4(g) + 3 Al* → NiAl3(s) + 4 CO(g)", "steps": [{"step": "Ni(CO)4(g) → Ni(CO)4*", "rev-vdW-DF2": [-2.14, 0.0, 3.8, 3.7, 3.7], "r²SCAN+rVV10": [-2.46, 0.0, 3.8, 3.7, 3.7], "optB88-vdW": [-2.34, 0.0, 3.8, 3.7, 3.7], "RPBE": [-0.37, 0.0, 1.5, 0.8, 0.4]}, {"step": "Ni(CO)4* → Ni(CO)3* + CO*", "rev-vdW-DF2": [-0.7, 9.8, 10.2, 10.5], "r²SCAN+rVV10": [-0.89, 0.19, 10.3, 10.7, 10.9], "optB88-vdW": [-0.61, 0.26, 9.5, 10.0, 10.3], "RPBE": [-0.83, 9.9, 10.3, 10.6], "bonds_at_the_saddle": "Ni–C 2.79 Å", "log10_prefactor": 12.3}, {"step": "Ni(CO)3* → Ni(CO)2* + CO*", "rev-vdW-DF2": [-0.75, 0.26, 10.2, 10.6, 11.0], "r²SCAN+rVV10": [-0.86, 0.33, 9.4, 10.0, 10.5], "optB88-vdW": [-0.79, 0.27, 10.1, 10.6, 10.9], "RPBE": [-0.78, 0.19, 10.9, 11.3, 11.5], "bonds_at_the_saddle": "Ni–C 2.67 Å", "log10_prefactor": 13.0}, {"step": "Ni(CO)2* → Ni(CO)* + CO*", "rev-vdW-DF2": [0.27, 0.85, 4.0, 5.5, 6.6], "r²SCAN+rVV10": [0.31, 1.1, 1.4, 3.4, 4.8], "optB88-vdW": [0.19, 0.81, 4.4, 5.9, 6.9], "RPBE": [0.59, 0.83, 4.2, 5.7, 6.8], "bonds_at_the_saddle": "Ni–C 2.67 Å", "log10_prefactor": 13.0}, {"step": "Ni(CO)* → Ni* + CO*", "rev-vdW-DF2": [0.51, 0.95, 2.9, 4.6, 5.8], "r²SCAN+rVV10": [0.51, 1.1, 1.2, 3.2, 4.7], "optB88-vdW": [0.42, 0.89, 3.5, 5.1, 6.2], "RPBE": [0.84, 0.94, 3.0, 4.7, 5.9], "bonds_at_the_saddle": "Ni–C 2.59 Å", "log10_prefactor": 12.9}, {"step": "CO* → CO(g)", "times": "4", "rev-vdW-DF2": [1.4, 1.4, 2.3, 4.8, 6.5], "r²SCAN+rVV10": [1.64, 1.64, -0.2, 2.7, 4.8], "optB88-vdW": [1.44, 1.44, 1.9, 4.5, 6.3], "RPBE": [0.75, 0.75, 9.2, 10.5, 11.4], "log10_prefactor": 17.1}, {"step": "Ni* → Ni(s)", "reaction_energy_eV": {"rev-vdW-DF2": 0.06, "r²SCAN+rVV10": -0.2, "optB88-vdW": 0.13, "RPBE": 0.2}}, {"step": "1/3 Ni(s) + Al* → 1/3 NiAl3(s)", "times": "3", "reaction_energy_eV": {"rev-vdW-DF2": -0.47, "r²SCAN+rVV10": -0.54, "optB88-vdW": -0.41, "RPBE": -0.43}}]}, {"dose": "Al(CH3CH(CH2)CH3)3", "sum": "3 Al(CH3CH(CH2)CH3)3(g) → 3 Al* + 9 CH3C(CH2)CH3(g) + 9/2 H2(g)", "steps": [{"step": "Al(CH3CH(CH2)CH3)3(g) → Al(CH3CH(CH2)CH3)3*", "times": "3", "rev-vdW-DF2": [-1.48, 0.0, 4.8, 4.7, 4.7], "r²SCAN+rVV10": [-1.59, 0.0, 4.8, 4.7, 4.7], "optB88-vdW": [-1.57, 0.0, 4.8, 4.7, 4.7], "RPBE": [0.3, 0.3, -4.6, -3.9, -3.4]}, {"step": "Al(CH3CH(CH2)CH3)3* → Al(CH3CH(CH2)CH3)2* + CH3CH(CH2)CH3*", "times": "3", "rev-vdW-DF2": [-0.86, 0.03, 12.5, 12.5, 12.5], "r²SCAN+rVV10": [-0.91, 0.06, 12.1, 12.3, 12.3], "optB88-vdW": [-0.84, 0.03, 12.5, 12.5, 12.6], "RPBE": [-1.04, 0.01, 12.7, 12.7, 12.7], "bonds_at_the_saddle": "Al–C 2.47 Å", "log10_prefactor": 12.8}, {"step": "Al(CH3CH(CH2)CH3)2* → Al(CH3CH(CH2)CH3)* + CH3CH(CH2)CH3*", "times": "3", "rev-vdW-DF2": [-0.65, 0.12, 11.0, 11.2, 11.4], "r²SCAN+rVV10": [-0.63, 0.15, 10.7, 11.0, 11.2], "optB88-vdW": [-0.69, 0.11, 11.1, 11.3, 11.5], "RPBE": [-0.82, 0.0, 12.4, 12.4, 12.4], "bonds_at_the_saddle": "Al–C 2.50 Å", "log10_prefactor": 12.3}, {"step": "Al(CH3CH(CH2)CH3)* → Al* + CH3CH(CH2)CH3*", "times": "3", "rev-vdW-DF2": [0.86, 3.9, 5.4, 6.6], "r²SCAN+rVV10": [-0.2, 0.96, 2.8, 4.6, 5.8], "optB88-vdW": [0.92, 3.2, 4.9, 6.1], "RPBE": [-0.1, 1.02, 2.2, 4.1, 5.4], "bonds_at_the_saddle": "Al–C 2.48 Å", "log10_prefactor": 13.0}, {"step": "CH3CH(CH2)CH3* → CH3C(CH2)CH3* + H*", "times": "9", "rev-vdW-DF2": [-0.17, 0.89, 4.6, 6.1, 7.2], "r²SCAN+rVV10": [-0.14, 0.95, 4.0, 5.6, 6.7], "optB88-vdW": [-0.22, 0.88, 4.8, 6.2, 7.3], "RPBE": [-0.02, 0.94, 4.1, 5.7, 6.8], "bonds_at_the_saddle": "C–H 2.06 Å", "log10_prefactor": 14.0}, {"step": "CH3C(CH2)CH3* → CH3C(CH2)CH3(g)", "times": "9", "rev-vdW-DF2": [1.48, 1.48, 2.0, 4.7, 6.6], "r²SCAN+rVV10": [1.55, 1.55, 1.3, 4.1, 6.1], "optB88-vdW": [1.56, 1.56, 1.3, 4.1, 6.0], "RPBE": [0.64, 0.64, 11.0, 12.1, 12.9], "log10_prefactor": 17.8}, {"step": "2 H* → H2*", "times": "9/2", "rev-vdW-DF2": [0.8, 1.05, 2.4, 4.2, 5.6], "r²SCAN+rVV10": [0.92, 1.19, 0.9, 3.0, 4.5], "optB88-vdW": [0.87, 1.13, 1.5, 3.5, 5.0], "RPBE": [0.73, 1.05, 2.3, 4.2, 5.6], "bonds_at_the_saddle": "H–H 0.92 Å", "log10_prefactor": 13.4}, {"step": "H2* → H2(g)", "times": "9/2", "rev-vdW-DF2": [0.05, 0.05, 11.5, 11.4, 11.3], "r²SCAN+rVV10": [0.05, 0.05, 11.5, 11.4, 11.3], "optB88-vdW": [0.06, 0.06, 11.3, 11.3, 11.2], "RPBE": [-0.01, 0.0, 12.1, 11.9, 11.8], "log10_prefactor": 11.8}]}]}, "competing_reactions": {"fastest_steps_of_each_reactant_and_ligand": {"Ni(CO)4*": [{"step": "Ni(CO)4* → Ni(CO)3* + CO*", "values": "as above"}, {"step": "Ni(CO)4* → Ni(CO)4(g)", "rev-vdW-DF2": [2.14, 2.14, -3.6, 0.4, 3.2], "r²SCAN+rVV10": [2.46, 2.46, -6.9, -2.4, 0.8], "optB88-vdW": [2.34, 2.34, -5.7, -1.3, 1.7], "RPBE": [0.37, 0.37, 13.0, 13.1, 13.1], "log10_prefactor": 19.3}], "Al(CH3CH(CH2)CH3)3*": [{"step": "Al(CH3CH(CH2)CH3)3* → Al(CH3CH(CH2)CH3)2* + CH3CH(CH2)CH3*", "values": "as above"}, {"step": "Al(CH3CH(CH2)CH3)3* → Al(CH3CH(CH2)CH3)3(g)", "rev-vdW-DF2": [1.48, 1.48, 3.4, 6.1, 7.9], "r²SCAN+rVV10": [1.59, 1.59, 2.2, 5.1, 7.1], "optB88-vdW": [1.57, 1.57, 2.4, 5.3, 7.2], "RPBE": [-0.3, 0.0, 13.0, 13.1, 13.1], "log10_prefactor": 19.1}], "CO*": [{"step": "CO* → C* + O*", "rev-vdW-DF2": [-2.45, 0.53, 7.4, 8.4, 9.0], "r²SCAN+rVV10": [-2.65, 0.62, 6.4, 7.5, 8.3], "optB88-vdW": [-2.54, 0.45, 8.2, 9.0, 9.6], "RPBE": [-2.36, 0.56, 7.0, 8.1, 8.8], "bonds_at_the_saddle": "C–O 2.07 Å", "log10_prefactor": 13.0}, {"step": "CO* → CO(g)", "values": "as above"}], "CH3CH(CH2)CH3*": [{"step": "CH3CH(CH2)CH3* → CH3C(CH2)CH3* + H*", "values": "as above"}]}, "the_precursor_alone": {"about": "One dose and purge of the precursor on the clean face at 400 °C, in rev-vdW-DF2's simulation.", "gases_given_off_less_taken_up_per_nm2": {"CO(g)": 140000, "Ni(CO)4(g)": -35000}, "left_on_each_nm2": {"Ni*": 12, "C*": 2.6, "O*": 2.6}, "one_of_its_routes": "Ni(CO)4(g) → Ni(s) + 4 CO(g)", "steps": [{"step": "Ni(CO)4(g) → Ni(CO)4*", "values": "as above"}, {"step": "Ni(CO)4* → Ni(CO)3* + CO*", "values": "as above"}, {"step": "Ni(CO)3* → Ni(CO)2* + CO*", "values": "as above"}, {"step": "Ni(CO)2* → Ni(CO)* + CO*", "values": "as above"}, {"step": "Ni(CO)* → Ni* + CO*", "values": "as above"}, {"step": "CO* → CO(g)", "times": "4", "values": "as above"}, {"step": "Ni* → Ni(s)", "values": "as above"}]}, "by_thermodynamics": {"about": "Each reactant's most favourable overall reaction by itself or with the film, whatever its rate, among the calculated solids and this network's gases, by rev-vdW-DF2's free energy at 300 °C.", "Ni(CO)4": {"reaction": "11/3 Ni2Al3(s) + Ni(CO)4(g) → 4/3 Al2O3(s) + 25/3 NiAl(s) + 4 C(s)", "electronic energy, and free energy at 200, 300 and 400 °C with each gas at 1 bar, in eV": {"rev-vdW-DF2": [-15.42, -13.71, -13.37, -13.03], "r²SCAN+rVV10": [-16.81, -15.1, -14.76, -14.42], "optB88-vdW": [-15.7, -13.98, -13.65, -13.3], "RPBE": [-11.75, -10.04, -9.71, -9.36]}, "agreement": "The functionals agree on the sign at 300 °C, where they differ by up to 5.05 eV, or 39% of its mean size."}, "Al(CH3CH(CH2)CH3)3": {"reaction": "Al(CH3CH(CH2)CH3)3(g) → 1/4 Al4C3(s) + 9/2 C(s) + 27/4 CH4(g)", "electronic energy, and free energy at 200, 300 and 400 °C with each gas at 1 bar, in eV": {"rev-vdW-DF2": [-2.94, -6.81, -7.52, -8.21], "r²SCAN+rVV10": [-3.08, -6.95, -7.65, -8.34], "optB88-vdW": [-2.96, -6.83, -7.54, -8.23], "RPBE": [-3.07, -6.94, -7.64, -8.34]}, "agreement": "The functionals agree on the sign at 300 °C, where they differ by up to 0.13 eV, or 2% of its mean size."}}, "decomposition_in_the_gas": {"method": "Single points in Gaussian bases in our DFT code, on PBE0-D3(BJ) structures, for the single steps that a search with the learned potential OrbMol-v2 found likeliest. Saddles have transition-state theory's rates, and bonds that break without one a ceiling, from rejoining at every collision. The rates are for 10 Pa of the vapour in 100 Pa of N2, and are forward ones alone, so less is lost where the products rejoin. Surfaces, chains and routes of several steps aren't counted, and can be far faster. Against 5 measured rates of silanes' and aluminium alkyls' eliminations at high pressure, the rates were off by a mean factor of 18.1 in ωB97M-V, 19.8 in PBE0-D3(BJ) and 86.0 in r²SCAN-D4. As free-energy barriers, in ωB97M-V, 8 differences between them of over 0.2 eV (0.68 on average) were 29% off, and 100% had the right sign. So ωB97M-V missed our pass mark (tenfold, with differences under 50% off and 85% right in sign). No transition metal's rate was checked, nor the slowing at low pressure. These rates aren't in the simulation.", "Ni(CO)4": {"fastest_at_400_°C": "Ni(CO)4 → Ni(CO)3 + CO", "doubts": ["Some of these results are doubtful; see the notes after them."], "log10 of a ceiling on the calculated channels' forward rate per second at 200, 300 and 400 °C": {"ωB97M-V": [4.4, 5.4, 6.0], "PBE0-D3(BJ)": [3.4, 4.7, 5.5], "r²SCAN-D4": [1.8, 3.6, 4.7], "ωB97M(2)": [0.3, 2.5, 3.9], "CCSD(T)": [2.6, 4.2, 5.1]}, "notes_on_the_results": {"doubts": ["ωB97M-V's energy of Ni(CO)4 → Ni(CO)3 + CO is 29 kJ/mol below CCSD(T)'s 131 (both electronic), so the main value is unsure."]}}, "Al(CH3CH(CH2)CH3)3": {"fastest_at_400_°C": "Al(CH3CH(CH2)CH3)3 → AlH(CH3CH(CH2)CH3)2 + CH3C(CH2)CH3", "doubts": ["Some of these results are doubtful; see the notes after them."], "log10 of the calculated channels' forward rate per second at 200, 300 and 400 °C": {"ωB97M-V": [1.4, 3.6, 5.1], "PBE0-D3(BJ)": [2.2, 4.3, 5.7], "r²SCAN-D4": [3.6, 5.4, 6.4], "ωB97M(2)": [1.1, 3.3, 4.9], "CCSD(T)": [1.1, 3.3, 4.9]}, "notes_on_the_results": {"doubts": ["This molecule is one of the check's. At 140 °C and high pressure, ωB97M-V's rate for single molecules is 280 times too fast."]}}}}, "simulated_growth": {"about": "Simulated every 25 °C. Growth is the metal's atoms a nm² in the last cycle, and counts from 0.15. It's unlimited, as in chemical vapour deposition, if it's over 30 or if a dose of the precursor by itself still deposits over a quarter as much after 200 to 1,900 s of it, on the shared steps, which lack any traps or routes that this cycle's add. That deposit may then still be changing, by tenfold or more. What one reactant deposits otherwise is named at about that share, and etching is a net loss of the metal. Such rates assume an endless supply of gas. Self-limited growth needn't be saturated, since the cycle may clear the residues that stop a reactant by itself. A window is where growth is self-limited, the metal's share of the deposit is within 9 at.% of the film's, the precursor doesn't go on depositing with its residues, and no foreign solid is named. One is named only if it's favoured at the end of every dose (in unlimited growth, of the precursor's), among the elements and the incomplete set of compounds, nearly all binary, that were calculated. The face also has to hold over one atom a nm² of each of its foreign elements, even if only in whole ligands, so a solid may be favoured within a window too. Of several, the one that gains most for each of its atoms is named, though another may be more stable. All four functionals put every checked deposition from a halide, a carbonyl or RuO4 too far uphill, by about half of its enthalpy's mean size, so a lack of growth, or etching, may be false even where they agree.", "doubt": "Any metal from the precursor by itself grows at this compound face's rates, though it would soon cover the face, so such growth may be false. The precursor's carbon has no sink in the model's main runs, so any that stays shuts the face, and limits the growth by assumption. A lack of deposition by the precursor alone, or a window's upper end, is therefore no sign that it's stable. In the other limit, if its carbon can also become graphite with no barrier, which may be too easy, the precursor alone first goes on depositing at 75 °C in rev-vdW-DF2. Only bare C atoms and chains become graphite, so any other fragments can jam the face, and delay that by over 100 K.", "rev-vdW-DF2": {"outcomes": {"50 °C": "no growth of Ni2Al3, with solid C favoured; the co-reactant by itself, from the clean face, goes on depositing its own metal", "75 to 275 °C": "unlimited growth, off the film's composition, with solid C favoured; the co-reactant by itself, from the clean face, goes on depositing its own metal", "300 to 325 °C": "unlimited growth, off the film's composition, with solid C favoured; the co-reactant by itself, from the clean face, goes on depositing its own metal; the precursor by itself deposits more if its residues can form Ni3C (which is unstable to its elements at 300 °C, and so stands for an impure film)", "350 to 400 °C": "unlimited growth, off the film's composition, with solid C favoured; the co-reactant by itself, from the clean face, goes on depositing its own metal", "425 to 625 °C": "unlimited growth, off the film's composition, with solid C favoured; a dose converts or removes nearly all of the main solid within reach, so the amounts may depend on that assumed depth; the co-reactant by itself, from the clean face, goes on depositing its own metal", "650 °C": "unlimited growth, off the film's composition, with solid C favoured; the co-reactant by itself, from the clean face, goes on depositing its own metal"}, "°C": [100, 150, 200, 250, 300, 350, 400], "Ni in a cycle": [2.4, 17, 190, 520, 160, 530, 460], "Al in a cycle": [50, 780, 15000, 82000, 48000, 150000, 400000], "Ni from the precursor alone, with no sink for its carbon": [5.0, 75, 480, 2000, 3700, 1200, 430], "the same if its residues can form solids": [5.3, 81, 530, 1700, 6000, 280, 3.3], "Ni from the precursor alone, if its residues can form solids, and its carbon graphite, with no barrier": [5.0, 74, 480, 1700, 5900, 270, 3.3], "atoms from Al(CH3CH(CH2)CH3)3 alone, in one dose after a long exposure of the clean face": [84, 1900, 28000, 57000, 55000, 170000, 460000], "still_changing_in_the_last_cycle": "100 to 300 °C", "C left in broken ligands by its first dose": [0.85, 1.3, 1.3, 1.3, 1.5, 1.5, 2.6], "at_50_°C_where_the_cycles_give_no_growth": {"left_on_each_nm2": {"Al*": 3.6, "Ni(CO)2*": 3.4, "Al(CH3CH(CH2)CH3)*": 3.0, "H*": 2.0}, "most_limiting_step": "Ni(CO)* → Ni* + CO*, in the dose and purge of Al(CH3CH(CH2)CH3)3. Its barrier on the bare face is 0.95 eV. Made ten times faster both ways, it raises the growth a few cycles later from 0.14 to 0.3, the most of 12 tried that pile up no residue. Over the last 20 of 200 more cycles the mean growth is 0.3 with that haste, and 0.14 without. It makes a bare adatom, which real growth may not need."}}, "r²SCAN+rVV10": {"outcomes": {"50 to 100 °C": "no growth of Ni2Al3, with solid C favoured; the co-reactant by itself, from the clean face, goes on depositing its own metal", "125 to 325 °C": "unlimited growth, off the film's composition, with solid C favoured; the co-reactant by itself, from the clean face, goes on depositing its own metal", "350 to 400 °C": "unlimited growth, off the film's composition, with solid C favoured; the co-reactant by itself, from the clean face, goes on depositing its own metal; the precursor by itself deposits more if its residues can form Ni3C (which is unstable to its elements at 300 °C, and so stands for an impure film)", "425 to 650 °C": "unlimited growth, off the film's composition, with solid C favoured; a dose converts or removes nearly all of the main solid within reach, so the amounts may depend on that assumed depth; the co-reactant by itself, from the clean face, goes on depositing its own metal"}, "°C": [100, 150, 200, 250, 300, 350, 400], "Ni in a cycle": [0.051, 0.95, 1.8, 30, 280, 240, 1300], "Al in a cycle": [0.098, 120, 1300, 15000, 90000, 83000, 300000], "Ni from the precursor alone, with no sink for its carbon": [0, 0.92, 17, 200, 1900, 8300, 1700], "the same if its residues can form solids": [0, 0.84, 19, 150, 1400, 11000, 2700], "Ni from the precursor alone, if its residues can form solids, and its carbon graphite, with no barrier": [0, 0.82, 17, 150, 1400, 11000, 2700], "atoms from Al(CH3CH(CH2)CH3)3 alone, in one dose after a long exposure of the clean face": [21, 340, 5700, 55000, 66000, 97000, 320000], "still_changing_in_the_last_cycle": "150 to 350 °C", "C left in broken ligands by its first dose": [0.1, 0.64, 1.2, 1.4, 1.6, 1.5, 1.5], "at_100_°C_where_the_cycles_give_no_growth": {"left_on_each_nm2": {"Al*": 3.6, "Ni(CO)2*": 3.6, "Al(CH3CH(CH2)CH3)*": 3.0, "H*": 1.3}, "most_limiting_step": "Ni(CO)* → Ni* + CO*, in the dose and purge of Al(CH3CH(CH2)CH3)3. Its barrier on the bare face is 1.10 eV. Made ten times faster both ways, it raises the growth a few cycles later from 0.051 to 0.095, the most of 12 tried that pile up no residue. Over the last 20 of 200 more cycles the mean growth is 0.093 with that haste, and 0.051 without. It makes a bare adatom, which real growth may not need."}}, "optB88-vdW": {"outcomes": {"50 to 275 °C": "unlimited growth, off the film's composition, with solid C favoured; the co-reactant by itself, from the clean face, goes on depositing its own metal", "300 °C": "unlimited growth, off the film's composition, with solid C favoured; the co-reactant by itself, from the clean face, goes on depositing its own metal; the precursor by itself deposits more if its residues can form Ni3C (which is unstable to its elements at 300 °C, and so stands for an impure film)", "325 to 375 °C": "unlimited growth, off the film's composition, with solid C favoured; a dose converts or removes nearly all of the main solid within reach, so the amounts may depend on that assumed depth; the co-reactant by itself, from the clean face, goes on depositing its own metal", "400 °C": "unlimited growth, with solid C favoured; a dose converts or removes nearly all of the main solid within reach, so the amounts may depend on that assumed depth; the co-reactant by itself, from the clean face, goes on depositing its own metal", "425 °C": "unlimited growth, off the film's composition, with solid C favoured; a dose converts or removes nearly all of the main solid within reach, so the amounts may depend on that assumed depth; the co-reactant by itself, from the clean face, goes on depositing its own metal", "450 °C": "unlimited growth, off the film's composition; a dose converts or removes nearly all of the main solid within reach, so the amounts may depend on that assumed depth; the co-reactant by itself, from the clean face, goes on depositing its own metal", "475 to 650 °C": "unlimited growth, off the film's composition, with solid C favoured; a dose converts or removes nearly all of the main solid within reach, so the amounts may depend on that assumed depth; the co-reactant by itself, from the clean face, goes on depositing its own metal"}, "°C": [100, 150, 200, 250, 300, 350, 400], "Ni in a cycle": [12, 14, 120, 170, 8.0, 860, 3700], "Al in a cycle": [58, 130, 1900, 11000, 25000, 8800, 7900], "Ni from the precursor alone, with no sink for its carbon": [22, 310, 1600, 5300, 25, 2.4, 2.3], "the same if its residues can form solids": [24, 350, 1500, 140, 230, 1.9, 0.68], "Ni from the precursor alone, if its residues can form solids, and its carbon graphite, with no barrier": [21, 300, 1300, 140, 200, 1.9, 0.67], "atoms from Al(CH3CH(CH2)CH3)3 alone, in one dose after a long exposure of the clean face": [52, 1000, 13000, 3600, 24000, 69000, 210000], "still_changing_in_the_last_cycle": "100 to 300 and 400 to 550 °C", "C left in broken ligands by its first dose": [1.5, 1.7, 1.7, 1.8, 2.0, 2.6, 3.2]}, "RPBE": {"outcomes": {"50 to 100 °C": "no growth of Ni2Al3, with solid C favoured", "125 to 250 °C": "no growth of Ni2Al3", "275 to 375 °C": "self-limited growth, off the film's composition", "400 to 650 °C": "no growth of Ni2Al3"}, "°C": [100, 150, 200, 250, 300, 350, 400], "Ni in a cycle": [0, 0.031, 0.04, 0.12, 0.21, 0.21, 0.13], "Al in a cycle": [0, 0, 0, 0, 0.0058, 0.011, 0.018], "Ni from the precursor alone, with no sink for its carbon": [0, 0.025, 0.025, 0.036, 0.028, 0.029, 0.025], "Ni from the precursor alone, if its residues can form solids, and its carbon graphite, with no barrier": [0, 0.029, 0.025, 0.05, 0.034, 0.029, 0.028], "still_changing_in_the_last_cycle": "125 to 150, 200 to 450, 525 to 550 and 625 °C", "earlier_cycles_that_did_grow_where_the_last_doesn't,_if_ten_or_more": {"175 °C": 12, "200 °C": 20, "225 °C": 45, "250 °C": 41, "400 °C": 16}, "C left in broken ligands by its first dose": [0.088, 0.057, 0.02, 0.009, 0, 0, 0], "at_250_°C_where_the_cycles_give_no_growth": {"left_on_each_nm2": {"Ni*": 12, "O*": 0.51, "C*": 0.48}, "most_limiting_step": "Ni(CO)4* → Ni(CO)3* + CO*, in the dose and purge of Ni(CO)4. Its barrier on the bare face is 0.23 eV. Made ten times faster both ways, it raises the growth a few cycles later from 0.12 to 0.32, the most of 6 tried that pile up no residue. Over the last 20 of 200 more cycles the mean growth is 0.19 with that haste, and 0.054 without."}}, "rev-vdW-DF2, if every adsorbate crowds every other": {"50 °C": "no growth of Ni2Al3, with solid C favoured", "75 °C": "no growth of Ni2Al3, with solid C favoured; the co-reactant by itself, from the clean face, goes on depositing its own metal", "100 to 275 °C": "unlimited growth, off the film's composition, with solid C favoured; the co-reactant by itself, from the clean face, goes on depositing its own metal", "300 to 450 °C": "unlimited growth, off the film's composition, with solid C favoured; the precursor by itself deposits more if its residues can form Ni3C (which is unstable to its elements at 300 °C, and so stands for an impure film)", "475 to 525 °C": "unlimited growth, off the film's composition, with solid C favoured; the co-reactant by itself, from the clean face, goes on depositing its own metal; the precursor by itself deposits more if its residues can form Ni3C (which is unstable to its elements at 300 °C, and so stands for an impure film)", "550 °C": "unlimited growth, off the film's composition; the co-reactant by itself, from the clean face, goes on depositing its own metal; the precursor by itself deposits more if its residues can form Ni3C (which is unstable to its elements at 300 °C, and so stands for an impure film)", "575 to 650 °C": "unlimited growth, off the film's composition; the co-reactant by itself, from the clean face, goes on depositing its own metal"}}, "one_simulated_cycle": {"about": "Cycle 100 of rev-vdW-DF2's simulation at 75 °C, on each nm². Only the largest amounts are given.", "doses": [{"dose": "Ni(CO)4", "gases_given_off_less_taken_up": {"CO(g)": 4.2, "Ni(CO)4(g)": -1.2, "H2(g)": 0.3}, "left_after_its_purge": {"Al*": 12, "Ni(CO)2*": 2.4, "H*": 1.3, "Al(CH3CH(CH2)CH3)*": 1.1, "O*": 1.0, "CH*": 0.56}, "change_in_solids": {"Al(s)": -2.3, "NiAl3(s)": 0.76}}, {"dose": "Al(CH3CH(CH2)CH3)3", "gases_given_off_less_taken_up": {"CH3C(CH2)CH3(g)": 21, "H2(g)": 10, "Al(CH3CH(CH2)CH3)3(g)": -6.9, "CO(g)": 0.71}, "left_after_its_purge": {"Al*": 12, "Ni(CO)2*": 2.1, "H*": 1.9, "Al(CH3CH(CH2)CH3)*": 1.0, "O*": 1.0, "CH*": 0.56}, "change_in_solids": {"Al(s)": 5.5, "NiAl3(s)": 0.46}}], "atoms_still_piling_up_in_each_cycle": {"H": 0.014}}, "simulated_window_up_to_400_°C": {"rev-vdW-DF2": "none", "r²SCAN+rVV10": "none", "optB88-vdW": "none", "RPBE": "none", "agreement": "No functional has one.", "rev-vdW-DF2, if every adsorbate crowds every other": "none", "self-limited growth, without the window's other conditions": {"rev-vdW-DF2": "none", "r²SCAN+rVV10": "none", "optB88-vdW": "none", "RPBE": "275 to 375 °C"}}}